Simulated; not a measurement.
{"formula": "C5H6N2O3", "space_group": "P2_1/c", "property": "relaxed structure and formation energy", "method": {"name": "r²SCAN+rVV10", "program": "dft", "known_error": "On molecular and organic crystals with hydrogen in our tests, none with a Hubbard U, it put 14 formation energies 0.1 eV per atom below their measured enthalpies, and made volumes 5% too small, on average. Its competing phases and elements may have used any of our builds. Put on one zero, their energies agreed within 0.13 meV per atom in nine of ten, but about one magnetic run in fifty ended in another state."}, "notes": ["The hull is built from a list of measured and predicted phases of these elements, in the same method. Most of those were relaxed by a learned potential and then loosely by DFT, which in a few left the potential's cell as it was.", "The formation energy leaves out zero-point energy, which matters with so much hydrogen, and in our tests those of compounds rich in N–H bonds lay 0.06 to 0.19 eV per atom below their measured enthalpies.", "The cohesive energy is relative to free atoms, and not to free molecules.", "An organic compound can lie far above the hull and still keep, since its bonds change only over high barriers.", "The groups are judged by their atoms' distances, and leave out bonds to metals.", "A label such as C1 counts that element's sites, in the structure's order.", "The formation energy is relative to graphite, H₂ molecules, O₂ molecules and N₂ molecules.", "Our list of phases has no other structure of this formula, so none was compared.", "In a crystal of molecules, the gap in r²SCAN+rVV10 was typically 35 to 45% narrower than by G₀W₀ in our tests."], "structure": {"cell": {"a": 8.634, "b": 6.336, "c": 10.975, "beta": 105.4}, "sites": [["C", "4e", 0.1018, 0.0343, 0.169], ["C", "4e", 0.1809, 0.5916, 0.5901], ["C", "4e", 0.1811, 0.6845, 0.092], ["C", "4e", 0.2546, 0.579, 0.0152], ["C", "4e", 0.3313, 0.6969, 0.9363], ["H", "4e", 0.1023, 0.2064, 0.1544], ["H", "4e", 0.1205, 0.6045, 0.1539], ["H", "4e", 0.2589, 0.0918, 0.5114], ["H", "4e", 0.3625, 0.4907, 0.3819], ["H", "4e", 0.4085, 0.1482, 0.3249], ["H", "4e", 0.4726, 0.1982, 0.7369], ["O", "4e", 0.0389, 0.5456, 0.7444], ["O", "4e", 0.4074, 0.6202, 0.8649], ["O", "4e", 0.4043, 0.206, 0.7948], ["N", "4e", 0.2461, 0.0191, 0.015], ["N", "4e", 0.3167, 0.5869, 0.4416]], "relaxed_in": "r²SCAN+rVV10", "before_relaxation": {"source": "a measured one from the Crystallography Open Database", "space_group": "P2_1/c", "cell": {"a": 8.978, "b": 6.415, "c": 11.354, "beta": 101.7}, "sites": [["C", "4e", 0.0978, 0.0224, 0.1712], ["C", "4e", 0.179, 0.6043, 0.5889], ["C", "4e", 0.1816, 0.6758, 0.0889], ["C", "4e", 0.2532, 0.576, 0.0134], ["C", "4e", 0.3278, 0.6946, 0.935], ["H", "4e", 0.0983, 0.1673, 0.1677], ["H", "4e", 0.1339, 0.6012, 0.141], ["H", "4e", 0.2547, 0.0689, 0.5115], ["H", "4e", 0.3538, 0.5212, 0.3939], ["H", "4e", 0.4089, 0.1827, 0.3245], ["H", "4e", 0.4611, 0.1858, 0.7515], ["O", "4e", 0.0346, 0.5626, 0.7391], ["O", "4e", 0.4001, 0.6205, 0.8625], ["O", "4e", 0.4138, 0.2, 0.8015], ["N", "4e", 0.2428, 0.009, 0.0173], ["N", "4e", 0.3134, 0.595, 0.4424]]}}, "values": {"formation_energy_eV_per_atom": -0.378, "energy_above_hull_meV_per_atom": 264, "cohesive_energy_eV_per_atom": 4.8, "band_gap_eV": 2.87, "gap_is_direct": true, "least_direct_gap_eV": 2.87, "density_g_per_cm3": 1.63, "volume_Å3_per_atom": 9.04, "magnetic_order": "none", "covalent_groups_of_non_metals_per_formula_unit": {"C5H4N2O2": 1, "H2O": 1}, "dimensions_of_bonding": 0, "is_polar": false, "nearest_neighbours_Å": {"H–O": 0.98, "H–N": 1.05, "C–H": 1.08, "C–O": 1.21, "C–N": 1.32, "N–N": 1.32}, "neighbours": {"C1": "1 H at 1.10 Å, 1 O at 1.21 Å and 1 C at 1.47 Å (O–C–C 122°)", "C2": "1 N at 1.32 Å and 2 C at 1.42 and 1.47 Å", "C3 and C4": "1 H at 1.08 to 1.09 Å and 2 C at 1.36 to 1.43 Å (C–C–C 119°)", "C5": "1 O at 1.25 Å, 1 N at 1.38 Å and 1 C at 1.43 Å", "H1, H2 and H3": "1 C at 1.08 to 1.10 Å", "H4": "1 N at 1.05 Å, facing 1 O at 1.67 Å (N–H···O 166°)", "H5 and H6": "1 O at 0.98 Å, facing 1 O at 1.76 to 1.78 Å (O–H···O 167 to 175°)", "O1 and O2": "1 C at 1.21 to 1.25 Å", "O3": "2 H at 0.98 Å (107° apart)", "N1": "1 N at 1.32 Å and 1 C at 1.32 Å (N–N–C 117°)", "N2": "1 H at 1.05 Å, 1 N at 1.32 Å and 1 C at 1.38 Å (N–N–C 127°)"}, "lowest_mixture_of_other_formulas": [{"formula": "NH4HCO3", "space_group": "Pccn", "share_of_atoms": 0.469, "formation_energy_eV_per_atom": -0.965, "structure_is_from": "the Materials Project"}, {"formula": "NH4CH2O2N", "space_group": "Ibam", "share_of_atoms": 0.258, "formation_energy_eV_per_atom": -0.731, "structure_is_from": "the Materials Project"}, {"formula": "C", "share_of_atoms": 0.242}, {"formula": "N2", "space_group": "P4_2/mnm", "share_of_atoms": 0.031, "formation_energy_eV_per_atom": -0.047, "structure_is_from": "the Materials Project"}], "energy_above_that_mixture_meV_per_atom": 264}, "measured": ["Measured at an unlisted temperature: a = 8.978 Å, b = 6.415 Å, c = 11.354 Å and β = 101.70° (Wang, Acta Crystallographica E, 2012; COD 2235887). The relaxed volume is 9.6% smaller. In the measured cell, the relaxed fractional coordinates put every atom but H within 0.13 Å of its measured place, and every H within 0.30 Å. A measured place of H is often rough, above all where it was found with X-rays, which hardly see H and put it too near the atom that it is bonded to.", "Measured: volume 10.14 Å³/atom (290 K, diffraction).", "Measured: volume 10.01 Å³/atom (296 K, diffraction).", "Measured: volume 9.71 Å³/atom (120 K, diffraction)."], "notes_on_the_results": {"notes": ["DFT reaches this structure both by itself and after a learned potential has taken the relaxation's first steps. No distortion of lower symmetry was looked for, except any that an order of spins or orbitals brings, so the crystal may be unstable against one.", "Its volume ends 10% smaller than in the measured structure from which it began. The calculation leaves out thermal and zero-point expansion.", "The strongest bonds, judged by their lengths, form separate C₅H₄O₂N₂ and H₂O groups, and the shortest contact between those is H–O at 1.67 Å. Between atoms other than H it is O–N at 2.69 Å.", "The relaxed crystal is itself among the listed phases, and the Materials Project or the COD lists a sample in its space group.", "No moments survive from a start with parallel spins.", "The band gap is direct, at the zone-boundary point k = (0.5, 0, 0). Here k is in the reciprocal axes of the conventional cell."]}, "run_times": {"relaxation_and_ground_state": ["The learned potential PET-MAD, first guess at the structure, which DFT may not use (64 atoms): 29 s on 4 vCPUs (AMD EPYC).", "r²SCAN+rVV10 single point, 2 runs (64 atoms, 18 k-points, spin-polarised): 20 to 24 s each on 16 vCPUs (Intel Xeon).", "r²SCAN+rVV10 relaxation, 5 runs (64 atoms): from 15 s (18 k-points, 2 steps) to 47 s (72 k-points, 2 steps) on 16 vCPUs (Intel Xeon), summing to 2.5 min.", "r²SCAN+rVV10 single point with band energies, 2 runs (64 atoms, 18 k-points): 14 s (bands at 5 k-points) and 25 s (bands at 56 k-points) on 16 vCPUs (Intel Xeon).", "Together these used 65 vCPU-minutes."]}}